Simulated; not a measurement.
{"formula": "PtRhF6", "space_group": "P-1", "property": "refractive index and optical absorption", "method": {"name": "r²SCAN by independent particles, moved to HSE06's gap, without excitons, local fields, phonons or spin–orbit coupling", "program": "dft", "known_error": "We have no test on magnets, and in our tests on 54 other crystals with direct gaps over 1.2 eV, it missed the refractive index measured below the gap by 3% on average."}, "notes": ["Spin–orbit coupling, which is left out, may change the gap and this spectrum.", "The onsets share the error of HSE06's gap. In our one test on a magnet of a 4d or 5d metal HSE06's gap was about 2 eV wider than the measured one, and in 44 magnetic insulators of 3d metals it missed by 0.7 eV on average.", "The remaining notes are on the crystal's structure and ground state.", "The magnetic orders were compared without spin–orbit coupling, which is strong on Pt, and can change which is lowest.", "r²SCAN can choose the wrong magnetic order, or give one to a crystal that really has none."], "caution": "Some of these results are doubtful; see the notes after them.", "values": {"refractive_index_at_long_wavelengths": 2.14, "electronic_permittivity": 4.58, "refractive_index_at_589_nm": 2.36, "refractive_index_at_589_nm_by_polarisation": {"at 30° from b": 2.28, "at 40° from a": 2.3, "at 60° from c": 2.48}, "birefringence_at_long_wavelengths": 0.132, "birefringence_at_589_nm": 0.194, "abbe_number": null, "onset_of_direct_absorption_at_1_per_μm_eV": 2.33, "onset_above_band_gap_eV": 0.18, "onset_of_direct_absorption_at_10_per_μm_eV": 3.07, "direct_absorption_at_589_nm_per_μm": 0, "efficiency_of_an_ideal_solar_cell_0.5_μm_thick_by_direct_absorption_percent": 13.6}, "structure": {"cell": {"a": 4.894, "b": 4.965, "c": 5.338, "alpha": 65.05, "beta": 89.81, "gamma": 60.94}, "sites": [["Pt", "1a", 0, 0, 0], ["Rh", "1f", 0.5, 0, 0.5], ["F", "2i", 0.0896, 0.165, 0.2525], ["F", "2i", 0.2473, 0.1705, 0.7502], ["F", "2i", 0.4338, 0.4654, 0.2641]], "relaxed_in": "r²SCAN", "starting_structure": "a calculated one from the Alexandria database"}, "ground_state": {"method": "r²SCAN", "program": "dft", "energy_above_hull_meV_per_atom": 36, "magnetic_order": "antiferromagnetic", "kind_of_order_is_decided_in_this_method": false}, "notes_on_the_results": {"notes": ["Every transition is moved up by 1.47 eV, which makes the least direct gap 2.25 eV, as in HSE06. The band gap in HSE06 is 2.15 eV, and without phonons nothing is absorbed between the two.", "The transition across r²SCAN's least direct gap is forbidden or nearly so: its Kane energy 2|p|²/m is under 0.01 eV. No transition at that point up to 3.0 eV higher has a mean Kane energy of 1 eV.", "Some polarisation reaches 1 per μm at 2.30 eV, and at 2.50 eV all of them do, a spread of 0.20 eV. The first polarisation lies at 15° from a and the last at 36° from c, 75° apart. In between, the strongest absorption falls back to 1.4 per μm, at 2.46 eV.", "Up to 9 eV, the mean ε₂, smoothed, has a peak of 8.6 at 3.6 eV.", "The mean index rises by 0.2747 from 656 to 486 nm, for an Abbe number of 4.9, which doesn't count, since the crystal absorbs at or near those wavelengths.", "Sunlight (AM1.5G) offers 11.5 mA/cm² above the band gap of 2.15 eV, of which a film 500 nm thick on a mirror, with no reflection at its front, absorbs 8.0 by direct transitions. With only the radiative loss of a perfect absorber with that gap, a film's efficiency would be 13.6%. That is as uncertain as the absorption near the edge.", "The shift exceeds the gap that it corrects, so the strength of the absorption near the edge is uncertain. Where that absorption is strong, the index is uncertain too, even at long wavelengths. In a magnet one shift for all transitions is crude, and those within an ion's own shell, which colour many such crystals, are missing. If p, d or f levels of Pt form a band edge, spin–orbit coupling mixes them, which can brighten a weak or forbidden transition, though not one that parity forbids, and can shrink the spread between polarisations.", "The remaining notes are on the crystal's structure and ground state.", "The crystal's relaxation began in space group R-3 with 8 atoms in the primitive cell, and didn't keep that symmetry.", "The magnetic order is undecided, since the states that were compared may fill their orbitals differently.", "Against the structure on which the magnetic orders were first compared, the lowest one's relaxation strains the crystal by up to 3.7% and shifts atoms by up to 0.12 Å.", "Without a U, the gap in r²SCAN of a compound with moments on an open d shell can be several times too narrow."]}, "run_times": {"this_property": ["HSE06 single point with band energies (32 atoms, 18 k-points, bands at 7 k-points, spin-polarised): 1.9 min on 16 vCPUs (AMD EPYC).", "r²SCAN single point with independent-particle optics, 2 runs (32 atoms, 256 k-points, spin-polarised): 2.2 min (1 k-point for the optics, 81 empty bands) and 3.3 h (129 empty bands) on 16 vCPUs (AMD EPYC).", "Together these used 54 vCPU-hours."]}}